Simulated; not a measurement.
{"formula": "Sr2NbN3", "space_group": "C2/c", "property": "point defect", "of": {"defect": "Nb on Sr's site", "site": ["Sr", "8f", 0.2301, 0.1157, 0.4227]}, "method": {"name": "r²SCAN supercell at one k-point, searched from several starting structures in PBEsol, relaxed in VASP, given its energies by single points in our DFT code, corrected for its size, and set against HSE06's band edges", "program": "VASP 6.6.1 for the supercells' structures, with our DFT code for their energies, our DFT code for the band edges and the permittivity, and pydefect 0.10.1 for the correction", "known_error": "This sort of defect wasn't checked systematically, but donors' levels deeper than 0.1 eV were 0.4 eV from measured ones on average, and anion vacancies' 0.6 eV; formation energies were 0.5 eV off for Schottky and Frenkel pairs, nearly all in halides, and a like calculation of neutral oxygen vacancies was 0.8 eV off. All those tests but the oxygen vacancies' had VASP's energies for the supercells, and not our DFT code's. The cells weren't relaxed again in our DFT code, which would usually change the energies only slightly."}, "notes": ["Where Nb has a partly filled d or f shell, its levels are less sure, since r²SCAN misplaces such a shell.", "The remaining notes are on the crystal's structure and ground state.", "The gap in r²SCAN is typically 20 to 30% too narrow, by our tests."], "caution": "Some of these results are doubtful; see the notes after them.", "values": {"host_band_gap_eV": 3.36, "stable_charges": null, "transition_levels": [{"charges": "+3/+2", "above_valence_band_eV": null, "below_conduction_band_eV": null}, {"charges": "+2/+1", "above_valence_band_eV": null, "below_conduction_band_eV": null}, {"charges": "+1/0", "above_valence_band_eV": null, "below_conduction_band_eV": null}, {"charges": "0/-1", "above_valence_band_eV": 3.1, "below_conduction_band_eV": 0.26}], "formation_energy_with_fermi_level_at_valence_band_top_eV": {"+3": -4.27, "+2": null, "+1": 0.39, "0": 3.19, "-1": 6.28}, "formation_energy_with_fermi_level_in_mid_gap_eV": null, "growth_for_these_energies": {"favours_the_defect": "most", "chemical_potentials_from_elements_at_0_K_eV": {"Nb": -1.63, "Sr": -1.51}, "in_equilibrium_with": ["solid NbN from the Materials Project"]}, "opposite_growth": {"chemical_potentials_from_elements_at_0_K_eV": {"Nb": -3.18, "Sr": -0.74}, "in_equilibrium_with": ["N₂ gas at 1000 K and 1 bar", "solid Sr₅NbN₅ from the Materials Project"], "adds_to_formation_energy_eV": 2.32}, "unpaired_electrons": {"+3": 0, "+2": 1, "+1": 2, "0": 3, "-1": 0}}, "structure": {"cell": {"a": 6.022, "b": 11.237, "c": 12.567, "beta": 92.53}, "sites": [["Sr", "8f", 0.2301, 0.1157, 0.4227], ["Sr", "8f", 0.2414, 0.2017, 0.8578], ["Nb", "8f", 0.2333, 0.4987, 0.3368], ["N", "4e", 0, 0.5874, 0.25], ["N", "4e", 0, 0.998, 0.25], ["N", "8f", 0.1669, 0.338, 0.3749], ["N", "8f", 0.2097, 0.0929, 0.0406]], "relaxed_in": "r²SCAN", "starting_structure": "a calculated one from the Materials Project"}, "ground_state": {"method": "r²SCAN", "program": "our DFT code", "energy_above_hull_meV_per_atom": 0, "magnetic_order": "none"}, "notes_on_the_results": {"notes": ["Charges from +3 to −1 were calculated, in a supercell of 72 atoms whose images lie 10.6 Å apart. There, at one mean-value k-point, away from Γ, VASP relaxed 22 defect structures with PBEsol, and then, with r²SCAN, the best at each charge that the defect held. A relaxation stops, often at its first step in the second functional, once it is predicted to gain under 4 meV more in the first or 8 meV in the second, and that gain is counted. One that runs out of steps may have up to 50 meV left. The size correction (after Kumagai and Oba) uses a static permittivity of 13.2 to 16.3 by axis. Of two sites it is on the one that is lowest at a charge of +3, by 0.88 eV in PBEsol. Its other charges were started only there, and on another site its levels may differ.", "Aligned by the mean electrostatic potential, HSE06's valence-band top lies 0.47 eV below r²SCAN's, and its conduction-band bottom 0.20 eV above r²SCAN's, whose gap is 2.68 eV with the supercell's settings. Unless it is said below, a deep level stays put while those edges move, so its depth changes by that edge's shift.", "The formation energies and levels are from single points in our DFT code with r²SCAN, at the same k-point, on the structures that VASP relaxed: the perfect cell's and the defect's at charges of +3, +2, +1, 0 and −1, and also as the trapped electron distorts it. The elements' energies are our DFT code's too, as the chemical potentials are. The structures, the spins, the orbitals that decide which states count and the relaxation that follows a capture are VASP's. So are r²SCAN's own gap and band edges above, and the energy by which the perfect crystal traps a carrier, which therefore compares only roughly with the energies here.", "The charges' crossing (+3/+1) lies 2.33 eV above the valence-band top. It isn't clear whether one of its orbitals shifts with a band edge from r²SCAN to HSE06, which leaves its donor level unsettled.", "At a charge of +3, it has 4 N at 1.96 to 2.07 Å, where Sr had 6 N at 2.59 to 2.85 Å (of which 2 N are now 3.16 to 3.64 Å away), and lies 0.4 Å off the site, and one N atom has moved 1.1 Å towards the defect's site. At a charge of +1, with two unpaired electrons and 64% of the atoms' spin on four Nb, it has 4 N at 1.99 to 2.03 Å, where Sr had 6 N at 2.59 to 2.85 Å (of which 2 N are now 3.15 to 3.52 Å away), and lies 0.4 Å off the site, and one N atom has moved 1.2 Å towards the defect's site. At a charge of 0, with three unpaired electrons and 49% of the atoms' spin on two Nb, it has 4 N at 2.07 Å, where Sr had 6 N at 2.59 to 2.85 Å (of which 2 N are now 3.06 to 3.46 Å away), and lies 0.4 Å off the site, and one N atom has moved 1.1 Å towards the defect's site. At a charge of −1, it has 4 N at 2.05 to 2.64 Å, where Sr had 6 N at 2.59 to 2.85 Å (of which 2 N are now 3.17 to 3.77 Å away), and lies 0.8 Å off the site. At a charge of +2 the defect has the localised electron. 51% of its orbital is on one Nb, with 8% on another Nb nearby. The first Nb's 4 bonds to N, of 1.96 to 2.07 Å, lengthen by between 0.02 and 0.09 Å.", "The following capture's numbers are only for information, and aren't settled, since the energy of one of its two charges isn't. At a charge of +2 the defect can capture a hole from the valence-band top, which frees 2.18 eV. The atoms then move, by 2.0 amu^½ Å in mass-weighted distance, and give 0.45 eV to phonons, so the emission peaks at 1.74 eV. Of that relaxation, 0.17 eV is the correction for the cell's size, mostly for the ions' polarisation beyond it. The motion and its forces are only those within the cell. By the forces that set off that motion, the phonons' mean energy is 69 meV, and so the Huang–Rhys factor is 6.4. That makes the band 0.41 eV wide at half its height in the cold, and 0.44 eV at 300 K. The two states' parabolas cross 1.7 eV up, which is the classical barrier to capture without light. Any error in HSE06's gap passes into these energies.", "At a charge of +2 the electron settles deeply on Nb, whose empty d levels r²SCAN may put far too low, so that charge's energy and levels aren't settled. That charge may be the lowest in mid-gap, so the energy there isn't settled.", "These numbers aren't settled, and are only for information. The charges that came out stable are +3, +2, +1, 0 and −1. With the Fermi level at the valence-band top, the formation energy came out at −2.08 eV at a charge of +2. A localised carrier's energy is from an orbital of the distorted cell without it, and moves with its band edge from r²SCAN to HSE06. Counted from the valence-band top, the runs put the level (+3/+2) at 2.19 eV, the level (+2/+1) at 2.48 eV and the level (+1/0) at 2.79 eV. In mid-gap the formation energy came out at 0.77 eV.", "N₂ is taken as no richer than at 1000 K and 1 bar, and all else is at 0 K. With the Fermi level less than 1.42 eV above the valence-band top its energy is below zero, so it would form until it had pushed the Fermi level back.", "By this method, the last electron at a charge of −1 is bound hardly more deeply, if at all, than one that traps itself in the perfect crystal, which gains perhaps 0.20 eV with its self-interaction avoided. So it may belong or pass to the host, and that charge may not be stable. Each charge's spin was chosen at a k-point that splits degenerate levels, and in PBEsol unless another came close there, so a higher one may be the true one. Only the nearest neighbours are listed, so longer bonds may be left out. HSE06 often makes so wide a gap too narrow, by a few tenths of an eV or, in the widest, by over 2 eV, so levels may lie further from one edge or both than is given, and one just inside the true gap may be missed. The edges' error also passes into the formation energies of charged states, and of those with a shallow or localised carrier.", "The remaining notes are on the crystal's structure and ground state.", "Learned potentials relaxed some other structures of this formula and put them higher, and DFT didn't calculate them, so one may still be lower."]}, "run_times": {"this_property": ["Our DFT code, r²SCAN single point (24 atoms, 24 k-points): 12 s on 4 vCPUs (AMD EPYC).", "Our DFT code, HSE06 single point with band energies (24 atoms, 24 k-points, bands at 6 k-points): 3.8 min on 16 vCPUs (AMD EPYC).", "Our DFT code, r²SCAN single point with band energies (24 atoms, 50 k-points, bands at 4 k-points): 10 s on 16 vCPUs (AMD EPYC).", "Our DFT code, r²SCAN DFPT Γ-point phonons, permittivity and Born charges with their ground state (24 atoms, 40 k-points, further k-points of its own for the field's response): 2.0 min on 16 vCPUs (AMD EPYC).", "pydefect, finite-size charge corrections, 32 runs: 2 to 7 s each on 4 vCPUs (AMD EPYC), summing to 1.7 min.", "Our DFT code, r²SCAN single point, 7 runs (72 atoms, 1 k-point): from 23 s to 2.1 min (spin-polarised, charged cell) on 4 vCPUs (Intel Xeon), summing to 9.5 min.", "Our DFT code, r²SCAN single point with band energies (24 atoms, 50 k-points, bands at 13 k-points): 33 s on 4 vCPUs (Intel Xeon).", "Its runs, timed or not, include those on the perfect crystal, and any on an element, but not those behind its hull of competing phases."]}}